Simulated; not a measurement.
{"formula": "RuPS", "space_group": "P2_1/c", "property": "point defect", "of": {"defect": "interstitial H"}, "method": {"name": "DD-RSH-CAM supercell at one k-point, with the atoms held where r²SCAN left them after a search in PBEsol, and corrected for its size", "program": "VASP 6.6.1, with our DFT code for the band gap and the permittivities, and pydefect 0.10.1 for the correction"}, "notes": ["Charges from +1 to −1 were calculated, in a supercell of 72 atoms whose images lie 11.0 Å apart. There, at one mean-value k-point, away from Γ, VASP relaxed 14 defect structures with PBEsol, and then, with r²SCAN, the best at each charge that the defect held. A relaxation stops, often at its first step in the second functional, once it is predicted to gain under 4 meV more in the first or 8 meV in the second, and that gain is counted. One that runs out of steps may have up to 50 meV left. The size correction (after Kumagai and Oba) uses a static permittivity of 22 to 25 by axis.", "VASP then ran DD-RSH-CAM on three of the defect's structures and on the perfect cell, with the atoms held. Those are the states that were stable in r²SCAN or might become so, and the hybrid hasn't tested any other charge. The valence-band top is the perfect cell's highest level, moved by r²SCAN's step from its k-point to the true top, and the gap of 1.0 eV is DD-RSH-CAM's by our DFT code. DD-RSH-CAM's share of exact exchange falls from 100% at short range to 6% at long range, which is the inverse of the crystal's electronic permittivity, and is half way between at 0.3 Å. Where a band edge is made of d levels whose shell isn't full, DD-RSH-CAM's gap can be far too wide: by 1 to 3 eV in the monoxides from MnO to NiO (Liu et al., 2020, J. Phys.: Condens. Matter 32, 015502). In our tests it is 0.7 eV too wide in TiO₂, whose shell is empty, and in LiCoO₂, whose cobalt has no moment, it is 6.5 eV where HSE06 gives 4.2.", "This method has missed carriers that trap themselves on low-spin Co in its oxides, so it may miss one on Ru here, and a level near a band edge may in truth be deeper.", "Only its likeliest places were calculated, so a lower one may have been missed. Only the nearest neighbours are listed, so longer bonds may be left out."], "caution": "Some of these results are doubtful; see the notes after them.", "structure": {"cell": {"a": 5.747, "b": 5.772, "c": 5.812, "beta": 110.7}, "sites": [["Ru", "4e", 0.226, 0.0023, 0.2073], ["P", "4e", 0.3489, 0.1216, 0.6278], ["S", "4e", 0.1646, 0.6211, 0.309]], "relaxed_in": "r²SCAN", "starting_structure": "a calculated one from the Materials Project"}, "values": {"host_band_gap_eV": 1.04, "stable_charges": [1, 0, -1], "transition_levels": [{"charges": "+1/0", "above_valence_band_eV": 0.7, "below_conduction_band_eV": 0.34}, {"charges": "0/-1", "above_valence_band_eV": 0.89, "below_conduction_band_eV": 0.15}]}, "ground_state": {"method": "r²SCAN", "program": "our DFT code", "energy_above_hull_meV_per_atom": 92, "magnetic_order": "none"}, "notes_on_the_results": {"notes": ["As the Fermi level rises through the gap, the defect's charge goes from +1 to 0, then −1. (+1/0) lies 0.70 eV above the valence-band top and 0.34 eV below the conduction-band bottom. (0/−1) lies 0.89 eV above the valence-band top and 0.15 eV below the conduction-band bottom.", "Counting from the valence-band top, the study from r²SCAN's energies, in HSE06's gap of 1.2 eV, has (+1/0) at 1.06 eV; (0/−1) at 1.17 eV. That puts (+1/0) 0.17 eV and (0/−1) 0.06 eV below HSE06's conduction-band bottom.", "At a charge of +1, it has 1 Ru at 1.60 Å and 1 P at 1.67 Å. At a charge of 0, with one unpaired electron and 44% of the atoms' spin on one Ru, it has 1 Ru at 1.59 Å and 1 P at 1.70 Å. At a charge of −1, it has 1 Ru at 1.57 Å and 1 P at 1.71 Å.", "The charge 0 is stable by only 0.10 eV, which is within this method's error, so it may not be stable at all.", "The remaining notes are on the crystal's structure and ground state.", "The crystal lies 92 meV per atom above another structure of this formula, one from our own calculations in space group P2_1/c too but with its atoms arranged differently.", "At its size, the gap in r²SCAN is typically 20 to 40% too narrow, by our tests, and can be under half the real one."], "on_the_method": {"known_error": "This sort of defect wasn't checked systematically, but donors' levels deeper than 0.1 eV were 0.4 eV from measured ones on average, and anion vacancies' 0.2 eV."}}, "run_times": {"this_property": ["Our DFT code, r²SCAN DFPT permittivity and Born charges with their ground state (12 atoms, 150 k-points, further k-points of its own for the field's response): 31 s on 16 vCPUs (AMD EPYC).", "Our DFT code, RPA@r²SCAN dielectric matrix at one q-point with its ground state (12 atoms, 4 k-points, 752 empty bands, 150 eV screening cutoff): 13 s on 16 vCPUs (AMD EPYC).", "Our DFT code, DD-RSH-CAM single point, 2 runs (12 atoms, 90 k-points): 78 to 95 s each on 16 vCPUs (AMD EPYC).", "Our DFT code, DD-RSH-CAM's screened stand-in single point with band energies (12 atoms, 90 k-points, bands at 5 k-points): 3.3 min on 16 vCPUs (AMD EPYC).", "Our DFT code, r²SCAN single point (12 atoms, 48 k-points): 8 s on 4 vCPUs (AMD EPYC).", "Our DFT code, HSE06 single point with band energies (12 atoms, 90 k-points, bands at 5 k-points): 2.1 min on 16 vCPUs (AMD EPYC).", "Our DFT code, r²SCAN single point with band energies (12 atoms, 96 k-points, bands at 4 k-points): 9 s on 4 vCPUs (AMD EPYC).", "Our DFT code, r²SCAN DFPT Γ-point phonons, permittivity and Born charges with their ground state (12 atoms, 150 k-points, further k-points of its own for the field's response): 54 s on 16 vCPUs (AMD EPYC).", "pydefect, finite-size charge corrections, 16 runs: 2 to 3 s each on 4 vCPUs (Intel Xeon), summing to 34 s.", "Its runs, timed or not, include those on the perfect crystal, and the semilocal search for the defect's structures."]}}